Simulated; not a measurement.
{"formula": "CsLi2BaBr5", "space_group": "P4/mmm", "property": "refractive index and optical absorption", "method": {"name": "r²SCAN+rVV10 by independent particles, moved to HSE06's gap, without excitons, local fields, phonons or spin–orbit coupling", "program": "dft", "known_error": "In our tests on 54 crystals with direct gaps over 1.2 eV, it missed the refractive index measured below the gap by 3% on average, while Abbe numbers were about a quarter too high, and absorption near the edge was often only half the measured."}, "notes": ["The onsets rest on HSE06's gap, which is too narrow in such halides, and leave out excitons, which lower a real edge and so take back part of that error. In our tests on five, that gap lay from 1.5 eV under the measured edge of absorption to 0.3 above it.", "The remaining notes are on the crystal's structure and ground state.", "The gap of a halide in r²SCAN+rVV10 is typically 25 to 35% too narrow, by our tests."], "values": {"refractive_index_at_long_wavelengths": 1.76, "electronic_permittivity": 3.09, "refractive_index_at_589_nm": 1.79, "refractive_index_at_589_nm_by_polarisation": {"across c": 1.79, "along c": 1.78}, "birefringence_at_long_wavelengths": 0.011, "birefringence_at_589_nm": 0.012, "abbe_number": 38, "onset_of_direct_absorption_at_1_per_μm_eV": 5.74, "onset_above_band_gap_eV": 0.31, "onset_of_direct_absorption_at_10_per_μm_eV": 6.34, "direct_absorption_at_589_nm_per_μm": 0, "efficiency_of_an_ideal_solar_cell_0.5_μm_thick_by_direct_absorption_percent": 0.0}, "structure": {"cell": {"a": 5.279, "c": 9.999}, "sites": [["Cs", "1a", 0, 0, 0], ["Li", "2h", 0.5, 0.5, 0.2462], ["Ba", "1b", 0, 0, 0.5], ["Br", "1c", 0.5, 0.5, 0], ["Br", "4i", 0, 0.5, 0.3021]], "relaxed_in": "r²SCAN+rVV10", "starting_structure": "a calculated one from the Alexandria database"}, "ground_state": {"method": "r²SCAN+rVV10", "program": "dft", "energy_above_hull_meV_per_atom": 8, "magnetic_order": "none"}, "notes_on_the_results": {"notes": ["Every transition is moved up by 0.78 eV, which makes the least direct gap 5.52 eV, as in HSE06. The band gap in HSE06 is 5.43 eV, and without phonons nothing is absorbed between the two.", "The transition across r²SCAN+rVV10's least direct gap, at M, is forbidden or nearly so: its Kane energy 2|p|²/m is under 0.01 eV. The first transition at that point whose mean Kane energy is 1 eV or more lies 1.05 eV higher.", "Some polarisation reaches 1 per μm at 5.69 eV, and at 5.80 eV all of them do, a spread of 0.11 eV. By axis, it is first reached at 5.69 eV across c and 5.80 eV along c.", "Up to 13 eV, the mean ε₂, smoothed by 0.1 eV, has peaks of 4.9 at 7.8 eV and 5.4 at 8.3 eV."]}, "run_times": {"this_property": ["HSE06 single point with band energies (9 atoms, 18 k-points, bands at 4 k-points): 9 s on 16 vCPUs (Intel Xeon).", "r²SCAN+rVV10 single point with independent-particle optics (9 atoms, 64 k-points, 84 bands, k·p interpolation between the k-points): 32 s on 4 vCPUs (Intel Xeon).", "r²SCAN+rVV10 single point with independent-particle optics (9 atoms, 64 k-points, 1 k-point for the optics, 32 empty bands): 18 s on 4 vCPUs (Intel Xeon).", "Together these used 5.7 vCPU-minutes."]}}